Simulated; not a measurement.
{"fragment": "CH3C(CH2)NCH", "formula": "C4H6N", "face": "NiSi(010)", "about": "Part of a network of reactions for the thermal atomic layer deposition of NiSi on itself. The slab was cut from the crystal at rev-vdW-DF2's lattice (a = 5.156, b = 3.364, c = 5.600 Å), and is 6.7 Å thick, with its lowest 40% of atoms held and Ni and Si outermost. In rev-vdW-DF2 its surface energy is 16% above that of the lowest face that was tried, (111), at chemical potentials midway between those of the film's equilibria with its two neighbouring solids. In rev-vdW-DF2's tests of this slab with Cl, CO and an adatom, a finer k-mesh than the energies' moved an energy of adsorption by up to 0.01 eV (0.9%), a wider cell (where the site was the same) by 0.05 eV (3.9%), and more held layers by 0.03 eV (2.3%), where the percentages are of those energies' mean size. Large adsorbates in the wide cell also shift the top atoms sideways, by up to 0.5 Å, which those tests don't cover. ", "method": "Plane-wave PAW DFT. rev-vdW-DF2 made the structures and vibrations, from starts that learned potentials proposed, and r²SCAN+rVV10, optB88-vdW and RPBE are single points on those structures. optB88-vdW is close kin to rev-vdW-DF2, so their agreement shows little, and RPBE has no dispersion, so it binds large fragments too weakly. A star marks what is adsorbed. Each fragment is alone in its cell on a clean face, where a film that grows is crowded and rough. Energies are electronic, with no zero-point energy unless they say so. The slab is Ni40Si40, with its lowest 32 atoms held, in a cell of 1.16 nm² by 25 Å, with a dipole correction. Its k-mesh is 2×2 shifted for structures and 3×3 shifted for energies, which are extrapolated from a Gaussian smearing of 0.2 eV. Each energy had a search for lower electronic states. rev-vdW-DF2's also tested for a magnet, and the other methods have spin only where it found one. Free molecules and solids were relaxed in rev-vdW-DF2 too, in cells and meshes of their own, and each method has one cutoff for them and the slab. Atoms count as bonded within 1.22 times the sum of their covalent radii plus 0.1 Å, and hollows of different stacking aren't told apart. Wavenumbers are with the slab held still, so by the reduced mass the stretch of a bond to one of its atoms is too low, by up to about half where that atom is much the lighter.", "search": "The learned potential PET-MAD relaxed 112 starts, which were made by docking it at random sites. It then tried 96 changes to the lowest. Another learned potential relaxed 144 more starts. DFT relaxed 5 of the proposed structures.", "known_errors": ["Against 9 binding energies of H, O and small molecules on Ru, Rh and Ir, derived from measurements, the mean absolute error was 0.33 eV (29% of the mean size) in rev-vdW-DF2, 0.49 (43%) in r²SCAN+rVV10, 0.33 (29%) in optB88-vdW and 0.29 (25%) in RPBE. In rev-vdW-DF2, all of them were too strong. RPBE's error is mostly that of NH₃ and two alkanes, which it binds too weakly or not at all. In rev-vdW-DF2, 7 differences between them of over 0.2 eV (0.61 on average) were 25% off, and 100% had the right sign. So rev-vdW-DF2 missed our pass mark (0.2 eV and 25%, with differences under 50% off and 85% right in sign). Trends between faces are barely tested. No measured case had a halogen, a precursor or a large ligand, or was on Mo or a compound.", "A random 75 early fragments were searched again, about three times as hard and from another seed. In rev-vdW-DF2 that found a state over 0.1 eV lower (3% of a mean formation energy) in 6 of them, by at most 0.8 eV. The larger ones among them had had about 50 to 65 starts on PET-MAD, where later ones have 112."], "first_starts_that_became_something_else_on_PET-MAD": {"cyclo[C(CH3)CH2CHN]*": 1}, "formation_energy_eV": {"reaction": "4 CH4(g) + NH3(g) → CH3C(CH2)NCH* + 6.5 H2(g)", "rev-vdW-DF2": 3.07, "r²SCAN+rVV10": 3.31, "optB88-vdW": 3.04, "RPBE": 4.88, "range": "1.84 eV, 51% of their mean size (0.27 eV without RPBE)", "signs": "agree"}, "in_rev-vdW-DF2": {"bonded": "C to 1 Ni and 1 Si; N to 1 Si; C to 1 Si", "bonds_to_the_slab_Å": {"C1–Si(s)": [1.84], "C1–Ni(s)": [2.13], "N3–Si(s)": [1.89], "C5–Si(s)": [2.0]}, "own_bonds_Å": {"C1–N3": 1.43, "N3–C4": 1.33, "C4–C5": 1.47, "C4–C8": 1.49}, "bader_charge_e": -1.74, "bader_charges_e": {"C1": -0.51, "N3": -1.42, "C4": 0.53, "C5": -0.54, "C8": 0.01}, "work_function_eV": {"clean": 5.01, "with_it": 4.21}, "d_band_centre_of_the_bonded_atoms_when_clean_eV": -1.77, "largest_move_of_a_slab_atom_Å": 0.13, "poses_and_their_eV_above_it_on_the_structures_mesh": [["C to 1 Ni and 1 Si; N to 1 Si; C to 1 Si", 0.0], ["C to 1 Ni and 2 Si; N to 1 Si; C to 1 Si", 0.19], ["C to 1 Si (×2); N to 1 Si", 0.34], ["C to 2 Si; N to 1 Ni; C to 1 Si", 0.4]], "structure_Å": "C1 0.00 0.00 1.39; H2 0.46 -0.26 2.35; N3 -0.79 1.19 1.41; C4 -0.46 2.22 2.18; C5 -0.91 3.58 1.83; H6 -0.62 4.31 2.59; H7 -1.98 3.68 1.61; C8 0.62 2.06 3.19; H9 1.56 1.77 2.68; H10 0.39 1.27 3.91; H11 0.79 3.00 3.73; Si(s) 0.00 -1.23 0.03; Ni(s) 1.52 0.48 -0.03; Si(s) -1.96 1.38 -0.06; Si(s) 0.02 3.98 0.10"}, "run_times": ["a search for a fragment's poses with the learned potential PET-MAD (91 atoms): 763 s on 16 vCPUs (AMD EPYC).", "relaxations with a learned potential, and not DFT (91 atoms): 28 s on one shared H100.", "rev-vdW-DF2 relaxation of a slab, 6 runs (80 to 91 atoms): 40 to 223 s each on 16 vCPUs (AMD EPYC, Intel Xeon).", "rev-vdW-DF2 single point on a slab, with a search for lower electronic states, 3 runs (80 to 91 atoms): 38 to 561 s each on 16 vCPUs (AMD EPYC, Intel Xeon).", "r²SCAN+rVV10 single point on a slab, with a search for lower electronic states, 2 runs (80 to 91 atoms): 200 to 477 s each on 16 vCPUs (Intel Xeon).", "optB88-vdW single point on a slab, with a search for lower electronic states, 2 runs (80 to 91 atoms): 35 to 109 s each on 16 vCPUs (AMD EPYC).", "RPBE single point on a slab, with a search for lower electronic states, 2 runs (80 to 91 atoms): 28 to 54 s each on 16 vCPUs (AMD EPYC).", "rev-vdW-DF2 force constants of an adsorbate by finite differences in the DFT code, 2 runs (91 atoms): 561 to 1,788 s each on 16 vCPUs (AMD EPYC, Intel Xeon)."]}